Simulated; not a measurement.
{"formula": "LaFeCuC", "space_group": "P4/nmm", "property": "relaxed structure and formation energy", "method": {"name": "r²SCAN", "program": "dft", "known_error": "On magnetic metals in our tests, it missed measured formation enthalpies by 0.08 eV per atom and volumes by 2% on average. Its competing phases and elements may have used any of our builds. Put on one zero, their energies agreed within 0.13 meV per atom in nine of ten, but about one magnetic run in fifty ended in another state."}, "notes": ["A learned potential took the relaxation's first steps, and DFT finished it. No distortion of lower symmetry was looked for, except any that an order of spins or orbitals brings, so the crystal may be unstable against one.", "The hull is built from a list of measured and predicted phases of these elements, in the same method. Most of those were relaxed by a learned potential and then loosely by DFT, which in a few left the potential's cell as it was.", "In our tests the cohesive energies of 22 transition metals missed by 0.4 eV per atom on average, and a compound carries its elements' errors in proportion.", "The states at the Fermi level are averaged over about 0.1 eV.", "Our list of phases has no other structure of this formula, so none was compared.", "r²SCAN puts the magnetic metals Cr, Fe and Co too low in energy beside many of their compounds, so one that has been made can seem unstable, most of all where that element is among its competing phases. In our tests, the formation energies of CoSb, Co₂P, Zr₂Co, HfCo₂, FeGe, FeSi and Cr₃Si lay about 0.1 to 0.2 eV per atom above measured ones, but those of Pt's alloys with Cr or Fe (CrPt₃, FePt, FePt₃ and Fe₃Pt) lay about as far below.", "r²SCAN can give a metal moments that are too large, or that the real one lacks, and can choose the wrong order."], "caution": "Some of these results are doubtful; see the notes after them.", "structure": {"origin_choice": 2, "cell": {"a": 3.408, "c": 10.468}, "sites": [["La", "2c", 0.25, 0.25, 0.2435], ["Fe", "2a", 0.75, 0.25, 0], ["Cu", "2b", 0.75, 0.25, 0.5], ["C", "2c", 0.25, 0.25, 0.9006]], "relaxed_in": "r²SCAN", "before_relaxation": {"source": "a calculated one from the Alexandria database", "space_group": "P4/nmm", "origin_choice": 2, "cell": {"a": 3.461, "c": 10.3}, "sites": [["La", "2c", 0.25, 0.25, 0.2413], ["Fe", "2a", 0.75, 0.25, 0], ["Cu", "2b", 0.75, 0.25, 0.5], ["C", "2c", 0.25, 0.25, 0.9101]]}}, "values": {"formation_energy_eV_per_atom": -0.032, "energy_above_hull_meV_per_atom": 161, "cohesive_energy_eV_per_atom": 5.06, "band_gap_eV": 0.0, "states_at_fermi_level_per_eV_per_atom": 0.27, "unenhanced_sommerfeld_coefficient_mJ_per_K2_per_mol_of_atoms": 0.63, "density_g_per_cm3": 7.38, "volume_Å3_per_atom": 15.2, "magnetic_order": "antiferromagnetic", "kind_of_order_is_decided_in_this_method": true, "net_moment_μB_per_formula_unit": 0.0, "dimensions_of_bonding": 3, "is_polar": false, "nearest_neighbours_Å": {"Fe–C": 2.0, "Cu–Cu": 2.41, "La–C": 2.84}, "neighbours": {"La": "4 C at 2.84 Å, 4 Fe at 3.07 Å, 4 Cu at 3.18 Å and 4 La at 3.41 Å [1 more C at 3.59 Å]", "Fe": "4 C at 2.00 Å, 4 Fe at 2.41 Å and 4 La at 3.07 Å [FeC₄ tetrahedron, angles 106 to 117°]", "Cu": "4 Cu at 2.41 Å and 4 La at 3.18 Å", "C": "4 Fe at 2.00 Å and 4 La at 2.84 Å [CFe₄La₄ square antiprism]"}, "lowest_mixture_of_other_formulas": [{"formula": "LaC2", "space_group": "I4/mmm", "share_of_atoms": 0.375, "formation_energy_eV_per_atom": -0.322, "structure_is_from": "the Materials Project"}, {"formula": "LaCu2", "space_group": "P6/mmm", "share_of_atoms": 0.375, "formation_energy_eV_per_atom": -0.195, "structure_is_from": "the Materials Project"}, {"formula": "Fe", "share_of_atoms": 0.25}], "energy_above_that_mixture_meV_per_atom": 161}, "notes_on_the_results": {"notes": ["Through its 4 C, La shares edges with 4 La and 4 Fe, and corners with 4 La (La–C–La 116°) and 8 Fe. Through its 4 C, Fe shares edges with 4 La and 4 Fe, and corners with 8 La and 4 Fe (Fe–C–Fe 117°). That count leaves out Cu.", "The formation energy is relative to double hcp La, ferromagnetic bcc Fe, fcc Cu and graphite.", "In its magnetic order, a distortion strains the crystal by up to 1.0%, which is averaged out in the structure that is given.", "Its electrons could fill whole bands, but these overlap the next by at least 0.81 eV."]}, "run_times": {"relaxation_and_ground_state": ["The learned potential PET-OMat, first guess at the structure, which DFT may not use (8 atoms): 9 s on 4 vCPUs (AMD EPYC).", "r²SCAN single point, 15 runs: from 11 s (8 atoms, 100 k-points, spin-polarised) to 50 s (16 atoms, 162 k-points, spin-polarised, light settings) on 4 vCPUs (Intel Xeon), summing to 7.0 min.", "r²SCAN single point, 12 runs (spin-polarised): from 9 s (16 atoms, 192 k-points, light settings) to 58 s (16 atoms, 384 k-points) on 16 vCPUs, summing to 4.9 min.", "r²SCAN relaxation, 6 runs (spin-polarised): from 9 s (8 atoms, 324 k-points, 7 steps) to 58 s (16 atoms, 144 k-points, 7 steps) on 16 vCPUs, summing to 2.5 min.", "r²SCAN single point, 2 runs (spin-polarised, light settings): 2.5 min (16 atoms, 196 k-points) and 3.5 min (8 atoms, 384 k-points) on 4 vCPUs (Intel Xeon).", "r²SCAN single point with band energies (16 atoms, 384 k-points, bands at 220 k-points, spin-polarised): 3.3 min on 16 vCPUs (Intel Xeon).", "Together these used 3.7 vCPU-hours."]}}